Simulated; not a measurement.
{"series": "the reactions of one bond (at Si147–O176, one of the stack's own Si–O bonds) in a stack of amorphous SiO₂ on amorphous InGaZnO₄, by the reagent", "what_changes": "the reagent", "about": "These values are gathered from the members' own records, and the series may have further members that aren't given here. A pair of members is compared in the methods that have both. The methods disagree on it if two put it in opposite orders, each by more than any stated margin, and it's otherwise too close to tell if one is within that margin. Signs are counted likewise. A percentage is null where the mean size is within the margin. Agreement between methods doesn't show that they're right.", "quantities": [{"quantity": "the barrier from the start, in eV", "methods_and_checks": ["Plane-wave PAW DFT, with waves that fade out about a cutoff of 510 eV and end at 561, the one k-point (¼, ¼, ¼) and 0.01 eV of Gaussian smearing. A learned potential proposed each route, and r²SCAN and HSE06 each relaxed its ends and its elastic band, unless a member's note says otherwise. The other hybrids are single points on HSE06's path, and the other functionals on r²SCAN's. Each member has its own lowest route, so the partner atoms can differ, as well as what the series changes. A route has a start and an end. Each is this route's own local minimum, with the reactants or the products side by side, and their lowest form can lie well under it. Against 10 measured activation energies of H₂'s reaction with dangling bonds and of the H's loss, with zero-point terms, HSE06 was 0.35 eV off on average (16% of their size). That missed our marks, but beat predicting no change between like cases. The others' mean misses were: HISS 0.36 eV (17%), r²SCAN 0.39 eV (18%). At the Si and Ge of a channel, its barriers counted from H₂ in the gas were on average 0.33 eV too low (21%), and its energies to free an H atom 0.48 eV too high (18%). Some of the measured barriers count from H₂ dissolved in the oxide, which could move that first error by 0.1 eV (6%) either way. Those are all in Si, SiGe, SiC or SiO₂, and no other material's, passivant's or step's energy was checked."], "members": [{"member": "H₂", "note": "The step is Si–O + H₂ → Si–H + H–O. The two paths differ in whether Zn49–O61 changes, so some of the functionals' spread may come from that.", "HSE06": 1.71, "HISS": 1.89, "r²SCAN": 1.74, "r²SCAN+rVV10": 1.74, "RPBE": 1.58}, {"member": "H₂S", "note": "The step is Si–O + H₂S → Si–SH + H–O.", "HSE06": 3.56, "HISS": 3.92, "r²SCAN": 3.62, "r²SCAN+rVV10": 3.63, "RPBE": 3.15}], "agreement": {"margin": 0.05, "all methods": {"on_each_member's_sign": {"agree": 2, "disagree": 0}, "on_each_pair's_order": {"agree": 1, "disagree": 0}}, "HISS against HSE06": {"on_each_member's_sign": {"agree": 2, "disagree": 0}, "on_each_pair's_order": {"agree": 1, "disagree": 0}, "mean_difference": 0.27, "mean_absolute_difference_as_percent_of_the_mean_size": 10.2, "mean_absolute_difference_in_changes_between_members_as_percent_of_their_mean_size": 9.7}, "r²SCAN against HSE06": {"on_each_member's_sign": {"agree": 2, "disagree": 0}, "on_each_pair's_order": {"agree": 1, "disagree": 0}, "mean_difference": 0.045, "mean_absolute_difference_as_percent_of_the_mean_size": 1.7, "mean_absolute_difference_in_changes_between_members_as_percent_of_their_mean_size": 1.6}, "r²SCAN+rVV10 against HSE06": {"on_each_member's_sign": {"agree": 2, "disagree": 0}, "on_each_pair's_order": {"agree": 1, "disagree": 0}, "mean_difference": 0.05, "mean_absolute_difference_as_percent_of_the_mean_size": 1.9, "mean_absolute_difference_in_changes_between_members_as_percent_of_their_mean_size": 2.2}, "RPBE against HSE06": {"on_each_member's_sign": {"agree": 2, "disagree": 0}, "on_each_pair's_order": {"agree": 1, "disagree": 0}, "mean_difference": -0.27, "mean_absolute_difference_as_percent_of_the_mean_size": 10.2, "mean_absolute_difference_in_changes_between_members_as_percent_of_their_mean_size": 15.1}}}, {"quantity": "the reverse barrier, in eV", "methods_and_checks": ["Plane-wave PAW DFT, with waves that fade out about a cutoff of 510 eV and end at 561, the one k-point (¼, ¼, ¼) and 0.01 eV of Gaussian smearing. A learned potential proposed each route, and r²SCAN and HSE06 each relaxed its ends and its elastic band, unless a member's note says otherwise. The other hybrids are single points on HSE06's path, and the other functionals on r²SCAN's. Each member has its own lowest route, so the partner atoms can differ, as well as what the series changes. A route has a start and an end. Each is this route's own local minimum, with the reactants or the products side by side, and their lowest form can lie well under it. Against 10 measured activation energies of H₂'s reaction with dangling bonds and of the H's loss, with zero-point terms, HSE06 was 0.35 eV off on average (16% of their size). That missed our marks, but beat predicting no change between like cases. The others' mean misses were: HISS 0.36 eV (17%), r²SCAN 0.39 eV (18%). At the Si and Ge of a channel, its barriers counted from H₂ in the gas were on average 0.33 eV too low (21%), and its energies to free an H atom 0.48 eV too high (18%). Some of the measured barriers count from H₂ dissolved in the oxide, which could move that first error by 0.1 eV (6%) either way. Those are all in Si, SiGe, SiC or SiO₂, and no other material's, passivant's or step's energy was checked."], "members": [{"member": "H₂", "note": "The step is Si–O + H₂ → Si–H + H–O. The two paths differ in whether Zn49–O61 changes, so some of the functionals' spread may come from that.", "HSE06": 1.82, "HISS": 1.93, "r²SCAN": 1.81, "r²SCAN+rVV10": 1.82, "RPBE": 1.62}, {"member": "H₂S", "note": "The step is Si–O + H₂S → Si–SH + H–O.", "HSE06": 2.18, "HISS": 2.43, "r²SCAN": 2.17, "r²SCAN+rVV10": 2.21, "RPBE": 1.75}], "agreement": {"margin": 0.05, "all methods": {"on_each_member's_sign": {"agree": 2, "disagree": 0}, "on_each_pair's_order": {"agree": 1, "disagree": 0}}, "HISS against HSE06": {"on_each_member's_sign": {"agree": 2, "disagree": 0}, "on_each_pair's_order": {"agree": 1, "disagree": 0}, "mean_difference": 0.18, "mean_absolute_difference_as_percent_of_the_mean_size": 9.0, "mean_absolute_difference_in_changes_between_members_as_percent_of_their_mean_size": 38.9}, "r²SCAN against HSE06": {"on_each_member's_sign": {"agree": 2, "disagree": 0}, "on_each_pair's_order": {"agree": 1, "disagree": 0}, "mean_difference": -0.01, "mean_absolute_difference_as_percent_of_the_mean_size": 0.5, "mean_absolute_difference_in_changes_between_members_as_percent_of_their_mean_size": 0.0}, "r²SCAN+rVV10 against HSE06": {"on_each_member's_sign": {"agree": 2, "disagree": 0}, "on_each_pair's_order": {"agree": 1, "disagree": 0}, "mean_difference": 0.015, "mean_absolute_difference_as_percent_of_the_mean_size": 0.7, "mean_absolute_difference_in_changes_between_members_as_percent_of_their_mean_size": 8.3}, "RPBE against HSE06": {"on_each_member's_sign": {"agree": 2, "disagree": 0}, "on_each_pair's_order": {"agree": 1, "disagree": 0}, "mean_difference": -0.315, "mean_absolute_difference_as_percent_of_the_mean_size": 15.8, "mean_absolute_difference_in_changes_between_members_as_percent_of_their_mean_size": 63.9}}}, {"quantity": "the reaction energy, in eV", "methods_and_checks": ["Plane-wave PAW DFT, with waves that fade out about a cutoff of 510 eV and end at 561, the one k-point (¼, ¼, ¼) and 0.01 eV of Gaussian smearing. A learned potential proposed each route, and r²SCAN and HSE06 each relaxed its ends and its elastic band, unless a member's note says otherwise. The other hybrids are single points on HSE06's path, and the other functionals on r²SCAN's. Each member has its own lowest route, so the partner atoms can differ, as well as what the series changes. A route has a start and an end. Each is this route's own local minimum, with the reactants or the products side by side, and their lowest form can lie well under it. Against 10 measured activation energies of H₂'s reaction with dangling bonds and of the H's loss, with zero-point terms, HSE06 was 0.35 eV off on average (16% of their size). That missed our marks, but beat predicting no change between like cases. The others' mean misses were: HISS 0.36 eV (17%), r²SCAN 0.39 eV (18%). At the Si and Ge of a channel, its barriers counted from H₂ in the gas were on average 0.33 eV too low (21%), and its energies to free an H atom 0.48 eV too high (18%). Some of the measured barriers count from H₂ dissolved in the oxide, which could move that first error by 0.1 eV (6%) either way. Those are all in Si, SiGe, SiC or SiO₂, and no other material's, passivant's or step's energy was checked."], "members": [{"member": "H₂", "note": "The step is Si–O + H₂ → Si–H + H–O. The two paths differ in whether Zn49–O61 changes, so some of the functionals' spread may come from that.", "HSE06": -0.12, "HISS": -0.04, "r²SCAN": -0.06, "r²SCAN+rVV10": -0.08, "RPBE": -0.04}, {"member": "H₂S", "note": "The step is Si–O + H₂S → Si–SH + H–O.", "HSE06": 1.39, "HISS": 1.48, "r²SCAN": 1.45, "r²SCAN+rVV10": 1.42, "RPBE": 1.4}], "agreement": {"margin": 0.05, "all methods": {"on_each_member's_sign": {"agree": 1, "disagree": 0, "too_close_to_tell": 1}, "on_each_pair's_order": {"agree": 1, "disagree": 0}}, "HISS against HSE06": {"on_each_member's_sign": {"agree": 1, "disagree": 0, "too_close_to_tell": 1}, "on_each_pair's_order": {"agree": 1, "disagree": 0}, "mean_difference": 0.085, "mean_absolute_difference_as_percent_of_the_mean_size": 11.3, "mean_absolute_difference_in_changes_between_members_as_percent_of_their_mean_size": 0.7}, "r²SCAN against HSE06": {"on_each_member's_sign": {"agree": 2, "disagree": 0}, "on_each_pair's_order": {"agree": 1, "disagree": 0}, "mean_difference": 0.06, "mean_absolute_difference_as_percent_of_the_mean_size": 7.9, "mean_absolute_difference_in_changes_between_members_as_percent_of_their_mean_size": 0.0}, "r²SCAN+rVV10 against HSE06": {"on_each_member's_sign": {"agree": 2, "disagree": 0}, "on_each_pair's_order": {"agree": 1, "disagree": 0}, "mean_difference": 0.035, "mean_absolute_difference_as_percent_of_the_mean_size": 4.6, "mean_absolute_difference_in_changes_between_members_as_percent_of_their_mean_size": 0.7}, "RPBE against HSE06": {"on_each_member's_sign": {"agree": 1, "disagree": 0, "too_close_to_tell": 1}, "on_each_pair's_order": {"agree": 1, "disagree": 0}, "mean_difference": 0.045, "mean_absolute_difference_as_percent_of_the_mean_size": 6.0, "mean_absolute_difference_in_changes_between_members_as_percent_of_their_mean_size": 4.6}}}, {"quantity": "the top's height over the separated reactants, with the site neutral, any molecule in the gas and any carrier at the band edge of amorphous InGaZnO₄, in eV", "methods_and_checks": ["Plane-wave PAW DFT, with waves that fade out about a cutoff of 510 eV and end at 561, the one k-point (¼, ¼, ¼) and 0.01 eV of Gaussian smearing. A learned potential proposed each route, and r²SCAN and HSE06 each relaxed its ends and its elastic band, unless a member's note says otherwise. The other hybrids are single points on HSE06's path, and the other functionals on r²SCAN's. Each member has its own lowest route, so the partner atoms can differ, as well as what the series changes. A route has a start and an end. Each is this route's own local minimum, with the reactants or the products side by side, and their lowest form can lie well under it. Against 10 measured activation energies of H₂'s reaction with dangling bonds and of the H's loss, with zero-point terms, HSE06 was 0.35 eV off on average (16% of their size). That missed our marks, but beat predicting no change between like cases. The others' mean misses were: HISS 0.36 eV (17%), r²SCAN 0.39 eV (18%). At the Si and Ge of a channel, its barriers counted from H₂ in the gas were on average 0.33 eV too low (21%), and its energies to free an H atom 0.48 eV too high (18%). Some of the measured barriers count from H₂ dissolved in the oxide, which could move that first error by 0.1 eV (6%) either way. Those are all in Si, SiGe, SiC or SiO₂, and no other material's, passivant's or step's energy was checked."], "members": [{"member": "H₂", "note": "The step is Si–O + H₂ → Si–H + H–O. The two paths differ in whether Zn49–O61 changes, so some of the functionals' spread may come from that.", "HSE06": 2.78, "HISS": 2.86, "r²SCAN": 2.74, "r²SCAN+rVV10": 2.63, "RPBE": 3.12}, {"member": "H₂S", "note": "The step is Si–O + H₂S → Si–SH + H–O.", "HSE06": 4.76, "HISS": 4.92, "r²SCAN": 4.43, "r²SCAN+rVV10": 4.03, "RPBE": 5.35}], "agreement": {"margin": 0.05, "all methods": {"on_each_member's_sign": {"agree": 2, "disagree": 0}, "on_each_pair's_order": {"agree": 1, "disagree": 0}}, "HISS against HSE06": {"on_each_member's_sign": {"agree": 2, "disagree": 0}, "on_each_pair's_order": {"agree": 1, "disagree": 0}, "mean_difference": 0.12, "mean_absolute_difference_as_percent_of_the_mean_size": 3.2, "mean_absolute_difference_in_changes_between_members_as_percent_of_their_mean_size": 4.0}, "r²SCAN against HSE06": {"on_each_member's_sign": {"agree": 2, "disagree": 0}, "on_each_pair's_order": {"agree": 1, "disagree": 0}, "mean_difference": -0.185, "mean_absolute_difference_as_percent_of_the_mean_size": 4.9, "mean_absolute_difference_in_changes_between_members_as_percent_of_their_mean_size": 14.6}, "r²SCAN+rVV10 against HSE06": {"on_each_member's_sign": {"agree": 2, "disagree": 0}, "on_each_pair's_order": {"agree": 1, "disagree": 0}, "mean_difference": -0.44, "mean_absolute_difference_as_percent_of_the_mean_size": 11.7, "mean_absolute_difference_in_changes_between_members_as_percent_of_their_mean_size": 29.3}, "RPBE against HSE06": {"on_each_member's_sign": {"agree": 2, "disagree": 0}, "on_each_pair's_order": {"agree": 1, "disagree": 0}, "mean_difference": 0.465, "mean_absolute_difference_as_percent_of_the_mean_size": 12.3, "mean_absolute_difference_in_changes_between_members_as_percent_of_their_mean_size": 12.6}}}]}